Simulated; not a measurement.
{"formula": "Sr4Ta3O10", "space_group": "I4/mmm", "property": "optical response and colour of a metal", "method": {"name": "r²SCAN", "program": "dft", "known_error": "In our tests on 21 metals, its reflectance near 633 nm missed the measured one by 4 percentage points in the median, but by 19 to 28 in copper, TiN and AuAl₂, and in an earlier test by 38 in VN."}, "notes": ["The spectrum is that of independent particles, without local fields or spin–orbit coupling. The free electrons' damping isn't calculated, but taken as 0.1 eV. The transitions between bands are smeared by 0.1 eV, and their lifetimes, which would smooth peaks and dips, are left out.", "A reflectance is a flat surface's at normal incidence, and the colour is that of its mirror reflection in daylight. They and ε are means over polarisations. The film is free-standing and has that mean ε, and the sunlight is AM1.5G. The sphere is far smaller than the wavelength, and a value for a range is a mean over photon energy. The dip is the lowest clear local minimum from 390 to 750 nm, and its place is only rough.", "The lowest plasmon is taken as the first energy at which ε₁ rises through zero with an ε₂ under 2, or under 5 if that zero is sharp. The strongest peak of energy loss can lie far higher."], "values": {"unscreened_plasma_energy_of_free_electrons_eV": 3.78, "least_unscreened_plasma_energy_over_polarisations_eV": 1.77, "polarisation_of_plasmon_and_onset": "across c", "lowest_plasmon_eV": 2.26, "interband_onset_eV": null, "width_of_clear_window_above_plasmon_eV": 0.08, "reflectance_percent": {"450 nm": 1, "550 nm": 15, "633 nm": 60, "650 nm": 61}, "permittivity_at_633_nm": {"ε1": -1.6, "ε2": 1.1}, "dip_in_reflectance": {"wavelength_nm": 450, "reflectance_percent": 1}, "interband_ε2": {"0.5 eV": 13, "0.75 eV": 23, "1 eV": 7.0, "1.25 eV": 1.6, "1.5 eV": 0.45, "2 eV": 0.78, "3 eV": 0.36, "5 eV": 0.46}, "plasmonic_quality_−ε1/ε2_at_633_nm": 1.5, "colour_CIELAB": {"L*": 59, "a*": 35, "b*": 66, "C*": 75}, "sunlight_absorbed_by_an_opaque_piece_percent": 42, "daylight_through_a_10_nm_film_percent": 91, "width_of_hyperbolic_range_eV": 0.0, "absorption_of_a_small_sphere_in_water_um2_per_um3": {"400 to 700 nm": 20, "700 to 1350 nm": 41}, "mean_interband_ε2_from_800_to_2500_nm": 9.2}, "structure": {"cell": {"a": 4.032, "c": 28.662}, "sites": [["Sr", "4e", 0, 0, 0.2964], ["Sr", "4e", 0, 0, 0.4313], ["Ta", "2a", 0, 0, 0], ["Ta", "4e", 0, 0, 0.1407], ["O", "4c", 0, 0.5, 0], ["O", "4e", 0, 0, 0.0708], ["O", "4e", 0, 0, 0.2118], ["O", "8g", 0, 0.5, 0.1403]], "relaxed_in": "r²SCAN", "starting_structure": "a calculated one from the Open Quantum Materials Database"}, "ground_state": {"method": "r²SCAN", "program": "dft", "energy_above_hull_meV_per_atom": 77, "magnetic_order": "none"}, "notes_on_the_results": {"notes": ["The free electrons' plasma energy is 3.78 eV (4.5 across c and 1.8 along c). The plasmon is given for light polarised across c, where the crystal conducts best. With the transitions between bands, the lowest plasmon lies at 2.26 eV, where that polarisation's ε₁ rises through zero and ε₂, with the free electrons' part, is 0.98. By axis, the lowest plasmons are: 2.26 eV across c and 2.19 eV (a zero at 0.26 eV is too damped) along c.", "Up to 8 eV, the mean ε₂ of the transitions between bands has 5 peaks, of which the lowest in energy and the most prominent are 23 at 0.7 eV, 0.96 at 1.8 eV, 0.86 at 4.5 eV and 5.1 at 7.2 eV. For light polarised across c, the ε₂ of the transitions between bands is already over 1 at 0.3 eV, the lowest energy that is looked at, so no onset is given. But it falls under 1 higher up. Counting only energies below 5 eV, it stays there longest from 2.45 eV, and that stretch ends at 5.43 eV. It stays under 1 from the plasmon up to 2.34 eV, which is a clear window of 0.08 eV, less than the transitions are smeared by.", "At 633 nm, by axis, ε is −1.6 + 1.4i across c and −1.6 + 0.32i along c. Depending on the polarisation, it reflects 50% across c and 82% along c, a contrast of 33 points by the unrounded values.", "Between 0.5 and 5 eV, a small sphere of it in water absorbs with its most prominent peak at 1.67 eV, where its cross-section for each volume is 140 μm² per μm³ and ε is −4.0 + 0.85i for the polarisation that absorbs most. The sphere's plasmon needs ε₁ near −3.5 and a small ε₂.", "From 0.3 eV, the lowest energy that is looked at, to 0.74 eV, ε₁ is negative for one polarisation and positive for another, and that is the widest of several such stretches. But to count as hyperbolic it has to be larger in size than ε₂ in both, and no such range is 0.05 eV wide. Within that stretch it comes nearest at 0.46 eV, where ε is −92 + 22i across c and 27 + 35i along c."]}, "run_times": {"this_property": ["r²SCAN single point with independent-particle optics (17 atoms, 256 k-points, 108 empty bands): 60 min on 4 vCPUs (AMD EPYC)."]}}